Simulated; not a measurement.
{"step": "N–H + H′₂ → N–H′ + HH′", "site": "a dangling bond on N, backed by two Si and one Ga", "place": "1.4 Å into the amorphous Si₃N₄ from interface 1, the metal face, (0001), of Al₀.₂₅Ga₀.₇₅N under Si₃N₄", "stack": "Si₃N₄ on the polar faces of Al₀.₂₅Ga₀.₇₅N", "series": ["the step X–H + H′₂ → X–H′ + HH′ (X is the site's own atom), at the dangling bonds in a stack of Si₃N₄ on the polar faces of Al₀.₂₅Ga₀.₇₅N"], "model": "The clean cell has 292 atoms and is 11.5 × 11.5 Å in the plane. It repeats 12 Å of Al₀.₂₅Ga₀.₇₅N and 11 Å of amorphous Si₃N₄, with no vacuum. In the plane the Al₀.₂₅Ga₀.₇₅N has r²SCAN's lattice constant of GaN (a = 3.184 Å). About a quarter of each plane's cations are Al, at random, but its band edges are an ordered alloy's. The film is one small network of about 3.0 g/cm³, which stands in for the glass. 10% of its atoms are H, which its band edges and permittivity leave out. Interface 1 has ten Ga–N and three Al–N bonds to the film. Interface 2 has seven N–Si bonds to the film, with three threefold N atoms left unbonded to it. Both faces' bonding was chosen by counting electrons, to fill every bond and to offset the crystal's polarisation. In r²SCAN the highest filled level, which lies mostly on N in the film, is 0.5 eV over the channel's valence edge. The cell has one twofold N atom, five fourfold N atoms and one fivefold Si atom. The cell has the bonds of a model of Si₃N₄ on the polar faces of GaN. That is one of 48 networks that were annealed by switching bonds under a model of springs, with 21 H atoms on chosen sorts of site. The learned potential PET-MAD relaxed the lowest, and r²SCAN chose among eight for a low energy, a clean gap, a small field in the channel and a usual density. The cell was aged until 47 anneals and pushes with PET-MAD proposed nothing that r²SCAN put 0.01 eV lower. r²SCAN then relaxed its atoms and its period. A real interface has many local structures, and this is only one.", "method": "Plane-wave PAW DFT in our DFT code, with waves that fade out about a cutoff of 510 eV and end at 561, the one k-point (¼, ¼, ¼) and 0.01 eV of Gaussian smearing. A model of springs sketched routes for this step, with its possible partners and the sides from which they meet. PET-MAD and another learned potential followed those, and proposed 2 routes. The meta-GGA r²SCAN took a single point at each one's top, and relaxed the ends of each, with all atoms free in a fixed lattice. It ran a climbing-image nudged elastic band of five inner images on 2 of them, and the one with about the lowest top is given, with a preference for the named bonds and for low ends. The screened hybrid HSE06 then relaxed that route's ends and band again. The values in the double range-separated hybrid HISS are single points on HSE06's structures. The values in r²SCAN+rVV10 and the GGA RPBE are single points on r²SCAN's structures. The periodic images of each stage's fitted dipole are removed by this study's own model of layered dielectrics. Every functional's start, top and end were solved with a search for lower electronic states. This is one step at one site of one model, and another mechanism can be lower. The energies have no vibrations, tunnelling or temperature.", "known_errors": "Against 10 measured activation energies of H₂'s reaction with dangling bonds and of the H's loss, with zero-point terms, HSE06 was 0.35 eV off on average (16% of their size). That missed our marks, but beat predicting no change between like cases. The others' mean misses were: HISS 0.36 eV (17%), r²SCAN 0.39 eV (18%). At the Si and Ge of a channel, its barriers counted from H₂ in the gas were on average 0.33 eV too low (21%), and its energies to free an H atom 0.48 eV too high (18%). Some of the measured barriers count from H₂ dissolved in the oxide, which could move that first error by 0.1 eV (6%) either way. Those are all in Si, SiGe, SiC or SiO₂, and no other material's, passivant's or step's energy was checked. In 162 cases drawn at random, a wider search from another seed found a top over 0.1 eV lower in r²SCAN for 11, by up to 1.05 eV (65% of its barrier). In 124 cases, VASP's r²SCAN barrier on the same structures differed by 0.01 eV on average (0.9%).", "notes": ["In r²SCAN the path passes a well of at least 0.72 eV, so it is more than one step, and only one of its tops was climbed."], "conventions": "The reaction energy is the end's less the start's. Each is this route's own local minimum, with the reactants or the products side by side, and their lowest form can lie well under it. Atoms keep their numbers in the clean stack, but for added ones and the site's own H, which follow those, and z runs across the layers. Each near atom is given in one periodic image, so a bond may cross the cell's edge. An IAO charge is an atom's charge in our DFT code's intrinsic atomic orbitals.", "bonds_in_HSE06": {"broken": ["N157–H293", "H294–H295"], "formed": ["N157–H294", "H293–H295"]}, "barrier_eV": {"HSE06": 1.76, "HISS": 1.97, "r²SCAN": 1.66, "r²SCAN+rVV10": 1.64, "RPBE": 1.6}, "reverse_barrier_eV": {"HSE06": 1.76, "HISS": 1.97, "r²SCAN": 1.66, "r²SCAN+rVV10": 1.64, "RPBE": 1.6}, "reaction_energy_eV": {"HSE06": 0.0, "HISS": 0.0, "r²SCAN": 0.0, "r²SCAN+rVV10": 0.0, "RPBE": 0.0}, "eV over the neutral passivated site alone and H₂ in the gas": {"start": {"HSE06": 0.51, "HISS": 0.43, "r²SCAN": 0.46, "r²SCAN+rVV10": 0.34, "RPBE": 0.84}, "top": {"HSE06": 2.26, "HISS": 2.4, "r²SCAN": 2.11, "r²SCAN+rVV10": 1.98, "RPBE": 2.43}, "end": {"HSE06": 0.51, "HISS": 0.44, "r²SCAN": 0.46, "r²SCAN+rVV10": 0.34, "RPBE": 0.84}}, "agreement_of_the_functionals": {"spread_of_the_barrier": "0.37 eV, or 21% of HSE06's barrier", "all_give_the_reaction_energy_one_sign": true}, "paths": {"HSE06": {"distance_along_it_angstrom": [0.0, 1.74, 3.35, 4.1, 5.51, 6.86, 8.28], "uncorrected_energy_eV": [0.0, 1.76, 0.9, 0.87, 0.95, 0.63, 0.0], "lengths_angstrom": {"N157–H293": [1.03, 1.34, 2.5, 3.13, 2.74, 2.37, 3.18], "N157–H294": [3.18, 2.29, 3.09, 3.07, 2.18, 1.04, 1.03], "H293–H295": [2.6, 1.88, 1.56, 1.49, 1.58, 0.76, 0.74], "H294–H295": [0.74, 1.07, 1.62, 1.68, 1.66, 1.93, 2.6]}}, "r²SCAN": {"distance_along_it_angstrom": [0.0, 0.4, 1.81, 3.5, 4.55, 6.14, 7.83], "uncorrected_energy_eV": [0.0, 0.01, 1.61, 0.89, 0.89, 1.66, 0.0], "lengths_angstrom": {"N157–H293": [1.03, 1.03, 1.3, 2.6, 3.07, 2.3, 3.14], "N157–H294": [3.14, 2.89, 2.3, 3.04, 2.52, 1.37, 1.03], "H293–H295": [2.56, 2.28, 1.85, 1.52, 1.62, 1.05, 0.74], "H294–H295": [0.74, 0.74, 0.99, 1.66, 1.53, 1.84, 2.55]}}}, "hydrogen's_vibrations_in_r²SCAN": {"moving_atoms_with_all_others_held": ["H293", "H294", "H295"], "harmonic_modes_per_cm": {"start": [259, 318, 442, 582, 740, 932, 1122, 3243, 4388], "top": ["1428i", 600, 756, 1217, 1333, 1356, 1395, 1592, 1946], "end": [259, 318, 442, 581, 741, 933, 1121, 3243, 4389]}, "zero_point_energy_to_add_eV": {"barrier": {"H": -0.114, "D": -0.08}, "reverse_barrier": {"H": -0.113, "D": -0.08}, "reaction_energy": {"H": 0.0, "D": 0.0}}}, "rates": {"about": "Estimates as (kT/h) exp(−barrier/kT), with any zero-point term above, and with no entropy or tunnelling. They are for atoms that already lie as at that end, so the supply of a reactant isn't in them. A barrier under 0.15 eV has none, nor has a path with no top between its ends, or an end that is held or that lies over a dip. The isotope ratio is from the harmonic partition functions of the modes above. An error of 0.1 eV is a factor of 18 at 125 °C, and of 6 at 400 °C.", "forward at 125 °C": {"log10_per_second": {"HSE06": -7.9, "HISS": -10.6, "r²SCAN": -6.7, "r²SCAN+rVV10": -6.4, "RPBE": -5.9}, "spread_in_decades": 4.7, "rate_over_that_with_D_for_every_moving_H": 4.7}, "forward at 400 °C": {"log10_per_second": {"HSE06": 0.8, "HISS": -0.7, "r²SCAN": 1.6, "r²SCAN+rVV10": 1.7, "RPBE": 2.0}, "spread_in_decades": 2.7, "rate_over_that_with_D_for_every_moving_H": 3.1}, "reverse at 125 °C": {"log10_per_second": {"HSE06": -7.9, "HISS": -10.6, "r²SCAN": -6.7, "r²SCAN+rVV10": -6.4, "RPBE": -5.9}, "spread_in_decades": 4.7, "rate_over_that_with_D_for_every_moving_H": 4.7}, "reverse at 400 °C": {"log10_per_second": {"HSE06": 0.8, "HISS": -0.8, "r²SCAN": 1.6, "r²SCAN+rVV10": 1.7, "RPBE": 2.0}, "spread_in_decades": 2.8, "rate_over_that_with_D_for_every_moving_H": 3.1}}, "electrons_in_HSE06": {"gap of Al₀.₂₅Ga₀.₇₅N, eV": 3.72, "start": {"iao_charges": {"H293": 0.31, "H294": -0.01, "H295": -0.01, "N157": -0.85}}, "top": {"iao_charges": {"H293": 0.2, "H294": -0.23, "H295": 0.24, "N157": -0.91}, "localised orbitals over the valence edge of Al₀.₂₅Ga₀.₇₅N": [{"eV": 0.59, "spin": "both", "filling": 1.0, "largest_shares": {"N261": 0.22, "N157": 0.1, "H294": 0.1, "N278": 0.05}}]}, "end": {"iao_charges": {"H293": -0.01, "H294": 0.31, "H295": -0.01, "N157": -0.85}}}, "ends_in_HSE06": {"start": [{"atom": "H293", "bonds_angstrom": {"N157": 1.025}}, {"atom": "H294", "bonds_angstrom": {"H295": 0.742}}, {"atom": "H295", "bonds_angstrom": {"H294": 0.742}}, {"atom": "N157", "bonds_angstrom": {"H293": 1.025, "Si214": 1.891, "Si201": 1.926, "Ga140": 2.113}, "bond_angles_degrees": [97.7, 98.9, 104.1, 105.1, 114.2, 131.4]}], "end": [{"atom": "H293", "bonds_angstrom": {"H295": 0.742}}, {"atom": "H294", "bonds_angstrom": {"N157": 1.025}}, {"atom": "H295", "bonds_angstrom": {"H293": 0.742}}, {"atom": "N157", "bonds_angstrom": {"H294": 1.025, "Si214": 1.891, "Si201": 1.926, "Ga140": 2.113}, "bond_angles_degrees": [97.7, 98.8, 104.1, 105.0, 114.2, 131.4]}]}, "near_atoms_in_HSE06_angstrom": {"start": {"H295": [-0.74, 0.05, 0.74], "H294": [-1.3, 0.54, 0.72], "N169": [1.25, 0.34, -0.05], "H170": [1.07, 1.12, 0.57], "H293": [-1.51, -0.6, -1.66], "Si208": [1.13, 0.56, -1.7], "N266": [0.9, -1.06, -2.23], "Si231": [0.8, -2.28, -1.05], "N243": [0.04, 1.76, -2.12], "N278": [-0.78, -2.61, -0.46], "H178": [-1.68, -1.95, 1.33], "H166": [-1.27, 2.11, 2.13], "N157": [-2.48, -0.86, -1.87], "N177": [-2.41, -1.66, 1.98], "N236": [-3.41, 0.84, 0.33], "Si165": [-0.12, 2.0, 3.05], "Si201": [-2.44, -2.65, -1.15], "Si191": [-3.55, -0.65, 1.23], "Si214": [-3.51, 0.65, -1.4], "Ga140": [-2.38, -0.78, -3.98], "N281": [-4.69, -1.27, 0.09], "N261": [-5.1, 0.27, -1.96], "H160": [-4.35, -2.89, -2.33]}, "top, those over 0.1 Å from the start": {"H295": [0.0, 0.0, 0.0], "H294": [-1.04, -0.13, -0.21], "N169": [1.15, 0.37, -0.03], "H170": [1.15, 1.22, 0.52], "H293": [-1.51, -0.44, -1.02], "Ga140": [-2.36, -0.78, -3.88], "H160": [-4.46, -2.94, -2.33]}, "end, those over 0.1 Å from the start": {"H294": [-1.51, -0.6, -1.66], "H293": [-1.3, 0.54, 0.72]}}, "other_routes_in_r²SCAN": ["Its top lies 0.29 eV over the given one's, and in it N169–H295 also forms, H293–H294 also forms, N157–H294 doesn't change as named and H293–H295 doesn't change as named."], "run_times": ["r²SCAN relaxation in our DFT code (292 atoms): 58 s on 16 vCPUs (AMD EPYC).", "r²SCAN single point with a search for lower states in our DFT code (292 atoms): 137 s on 16 vCPUs (AMD EPYC).", "sketches of the reaction's routes from a model of springs: 5 s on 2 vCPUs (AMD EPYC).", "searches for saddles and their ends with a learned potential, and not DFT (294 atoms): 78 s on one shared H100.", "r²SCAN single point in our DFT code, 2 runs (294 atoms): 41 to 80 s each on 16 vCPUs (AMD EPYC, Intel Xeon).", "r²SCAN relaxation of a reaction's end in our DFT code, 2 runs (294 atoms): 104 to 311 s each on 16 vCPUs (AMD EPYC, Intel Xeon).", "search of the reaction's routes with the learned potential PET-MAD (294 atoms): 1,445 s on 16 vCPUs (AMD EPYC).", "r²SCAN relaxation of a reaction's end in our DFT code, 2 runs (294 atoms): 10 s each on one H100.", "r²SCAN elastic band in our DFT code, 2 runs (294 atoms): 50 to 69 s each on one H100.", "r²SCAN single point with a search for lower states in our DFT code, 3 runs (294 atoms): 12 s each on one H100.", "HSE06 relaxation in our DFT code (292 atoms): 342 s on 16 vCPUs (AMD EPYC).", "HSE06 single point with a search for lower states in our DFT code (292 atoms): 37 s on one H200.", "HSE06 relaxation of a reaction's end in our DFT code, 2 runs (294 atoms): 15 s each on one H100.", "HSE06 elastic band in our DFT code (294 atoms): 147 s on one H100.", "HSE06 single point with a search for lower states in our DFT code, 3 runs (294 atoms): 36 s each on one H100.", "HISS single point with a search for lower states in our DFT code, 3 runs (294 atoms): 49 to 51 s each on one H100.", "HISS single point with a search for lower states in our DFT code (292 atoms): 59 s on one H200.", "RPBE single point with a search for lower states in our DFT code, 3 runs (294 atoms): 11 s each on one H100.", "RPBE single point with a search for lower states in our DFT code (292 atoms): 109 s on 16 vCPUs (AMD EPYC).", "r²SCAN+rVV10 single point with a search for lower states in our DFT code, 3 runs (294 atoms): 12 s each on one H100.", "r²SCAN+rVV10 single point with a search for lower states in our DFT code (292 atoms): 242 s on 16 vCPUs (Intel Xeon).", "r²SCAN displacements of hydrogen in our DFT code, 3 runs (294 atoms): 607 to 759 s each on 16 vCPUs (AMD EPYC 9755, Intel Xeon 6975P-C)."]}